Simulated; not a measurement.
{"formula": "Mg2Hg2IO6", "space_group": "C2/m", "property": "relaxed structure and formation energy", "method": {"name": "r²SCAN", "program": "our DFT code", "known_error": "On oxides and halides in our tests, it missed measured formation enthalpies by 0.07 eV per atom and volumes by 1% on average. Its competing phases and elements may have used any of our builds. Put on one zero, their energies agreed within 0.13 meV per atom in nine of ten, but about one magnetic run in fifty ended in another state."}, "notes": ["A learned potential took the relaxation's first steps, and DFT finished it. No distortion of lower symmetry was looked for, except any that an order of spins or orbitals brings, so the crystal may be unstable against one.", "The values with spin–orbit coupling rest on a further run, with no atom moved. All the others leave it out. In our tests on six compounds, our DFT code and VASP differed by 0.01 eV per atom on average in the coupling's effect on the formation energy.", "The hull is built from a list of measured and predicted phases of these elements, in the same method. Most of those were relaxed by a learned potential and then loosely by DFT, which in a few left the potential's cell as it was.", "The states at the Fermi level are averaged over about 0.1 eV.", "A label such as O1 counts that element's sites, in the structure's order.", "Our list of phases has no other structure of this formula, so none was compared."], "structure": {"cell": {"a": 5.309, "b": 9.089, "c": 7.394, "beta": 101.94}, "sites": [["Mg", "4g", 0, 0.3348, 0], ["Hg", "4h", 0, 0.2385, 0.5], ["I", "2a", 0, 0, 0], ["O", "4i", 0.3404, 0, 0.1402], ["O", "8j", 0.111, 0.1522, 0.86]], "relaxed_in": "r²SCAN", "before_relaxation": {"source": "a calculated one from the Alexandria database", "space_group": "C2/m", "cell": {"a": 5.387, "b": 9.219, "c": 7.548, "beta": 101.74}, "sites": [["Mg", "4g", 0, 0.3348, 0], ["Hg", "4h", 0, 0.2283, 0.5], ["I", "2a", 0, 0, 0], ["O", "4i", 0.3396, 0, 0.1381], ["O", "8j", 0.1113, 0.1524, 0.8609]]}}, "values": {"formation_energy_eV_per_atom": -1.258, "energy_above_hull_meV_per_atom": 82, "cohesive_energy_eV_per_atom": 3.32, "band_gap_eV": 0.0, "states_at_fermi_level_per_eV_per_atom": 0.05, "unenhanced_sommerfeld_coefficient_mJ_per_K2_per_mol_of_atoms": 0.11, "density_g_per_cm3": 6.4, "volume_Å3_per_atom": 15.87, "magnetic_order": "none", "formation_energy_with_spin_orbit_eV_per_atom": -1.244, "band_gap_with_spin_orbit_eV": 0.0, "states_at_fermi_level_with_spin_orbit_per_eV_per_atom": 0.05, "dimensions_of_bonding": 3, "is_polar": false, "nearest_neighbours_Å": {"I–O": 1.89, "Mg–O": 2.1, "Hg–Hg": 2.66}, "neighbours": {"Mg": "6 O (4 at 2.10 and 2 at 2.11 Å) [MgO₆ octahedron, angles 75 to 100°]", "Hg": "2 Hg at 2.66 Å and 2 O at 2.72 Å [2 more O at 3.54 Å]", "I": "6 O at 1.89 Å [IO₆ octahedron, angles 86 to 94°]", "O1": "1 I at 1.89 Å and 2 Mg at 2.10 Å", "O2": "1 I at 1.89 Å, 2 Mg at 2.10 and 2.11 Å and 1 Hg at 2.72 Å"}, "shortest_distances_of_other_pairs_Å": {"Mg–Mg": 3.0, "Mg–Hg": 3.8}, "lowest_mixture_of_other_formulas": [{"formula": "MgHgO2", "space_group": "R-3m", "share_of_atoms": 0.576, "formation_energy_eV_per_atom": -1.69, "structure_is_by_analogy": true}, {"formula": "Mg(IO3)2", "space_group": "P2_1", "share_of_atoms": 0.341, "formation_energy_eV_per_atom": -0.979, "structure_is_from": "the Materials Project"}, {"formula": "HgO", "space_group": "Pnma", "share_of_atoms": 0.061, "formation_energy_eV_per_atom": -0.403, "structure_is_from": "the Materials Project"}, {"formula": "HgI2", "space_group": "Cmc2_1", "share_of_atoms": 0.023, "formation_energy_eV_per_atom": -0.364, "structure_is_from": "the Materials Project"}], "energy_above_that_mixture_meV_per_atom": 82}, "notes_on_the_results": {"notes": ["Through its 6 O, Mg shares edges with 3 Mg and 3 I. Through its 6 O, I shares edges with 6 Mg. That count leaves out Hg.", "The formation energy is relative to hcp Mg, solid Hg, solid I₂ and O₂ molecules.", "No lower state came from starting with parallel spins."]}, "run_times": {"relaxation_and_ground_state": ["The learned potential PET-MAD, first guess at the structure, which DFT may not use (11 atoms): 12 s on 4 vCPUs (Intel Xeon).", "Our DFT code, r²SCAN single point, 4 runs (11 atoms): from 11 s (135 k-points, light settings) to 25 s (63 k-points, spin-polarised) on 4 vCPUs (Intel Xeon), summing to 72 s.", "Our DFT code, r²SCAN relaxation, 2 runs (11 atoms): 16 s (245 k-points, 8 steps) and 18 s (528 k-points, 3 steps) on 16 vCPUs (Intel Xeon).", "Our DFT code, r²SCAN single point with band energies (11 atoms, 240 k-points, bands at 376 k-points): 18 s on 16 vCPUs (Intel Xeon).", "Our DFT code, r²SCAN single point with density of states (11 atoms, 135 k-points, 1,080-point k-mesh for the density of states): 16 s on 16 vCPUs (Intel Xeon).", "Our DFT code, r²SCAN+SOC single point with density of states (11 atoms, 135 k-points, 1,080-point k-mesh for the density of states): 44 s on 16 vCPUs (Intel Xeon).", "Together these used 35 vCPU-minutes."]}}